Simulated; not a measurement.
{"fragment": "HCl", "formula": "HCl", "covered_by": "Cl*, 14 in the cell, or 10.3 a nm²", "face": "C54-TiSi₂(111)", "about": "Part of a network of reactions for the thermal atomic layer deposition of TiSi2 on itself. The slab was cut from the crystal at rev-vdW-DF2's lattice (a = 4.805, b = 8.267, c = 8.541 Å), and is 6.9 Å thick, with its lowest 42% of atoms held and Si outermost. In rev-vdW-DF2 it had the lowest surface energy of 26 endings of 9 low-index faces that aren't polar, each in its smallest cell, at chemical potentials midway between those of the film's equilibria with its two neighbouring solids. In rev-vdW-DF2's tests of this slab with Cl, CO and an adatom, a finer k-mesh than the energies' moved an energy of adsorption by up to 0.01 eV (1.1%), a wider cell (where the site was the same) by 0.006 eV (0.5%), and more held layers by 0.04 eV (3.5%), where the percentages are of those energies' mean size. The film is taken to be this form of the crystal, though it may grow in another, or be amorphous.", "method": "Plane-wave PAW DFT in our DFT code. rev-vdW-DF2 made the structures and vibrations, from starts that learned potentials proposed, and r²SCAN+rVV10, optB88-vdW and RPBE are single points on those structures. optB88-vdW is close kin to rev-vdW-DF2, so their agreement shows little. RPBE has no dispersion, so it binds large fragments too weakly, to the slab and to each other. A star marks what is adsorbed. Energies are electronic, with no zero-point energy unless they say so. PET-MAD ran with D3 dispersion. The slab is Ti24Si48, with its lowest 30 atoms held, in a cell of 1.36 nm² by 25 Å, with a dipole correction. Its k-mesh is 2×2 shifted for structures and 3×3 for energies, which are extrapolated from a Gaussian smearing of 0.2 eV. Each energy had a search for lower electronic states. rev-vdW-DF2's also tested for a magnet, and the other methods have spin only where it found one. In a bond or a structure the slab's atoms are marked (s) and the layer's (l), and z is from the slab's highest atom under the layer alone. Atoms count as bonded within 1.22 times the sum of their covalent radii plus 0.1 Å, and hollows of different stacking aren't told apart. Wavenumbers are with the slab held still, so by the reduced mass the stretch of a bond to one of its atoms is too low, by up to about half where that atom is much the lighter. The layer is held still too, so the stretch of a heavy atom's bond to one of its light atoms can be several times too low. The layer's copies are spectators, and whatever the equation names is added to them. Every structure has that same count, which stay whole on the slab but are arranged anew, and its energy is taken against the layer alone, as its own search arranged it, which needn't be the lowest way. What is added can squeeze the spectators into the rest of a small cell, which can cost more than on a wide face at this coverage. Only a metal atom that is added, bare or in a complex, may bond to spectators, and not if one of its ligands is their like. Any other bond to one counts as another species, and so as another step. Whether such a layer would form, or last at a process's temperature, isn't tested here.", "the_layer_alone_in_rev-vdW-DF2": {"copies_by_their_bonds": {"Cl to 1 Si and 1 Ti": 6, "Cl to 1 Si": 6, "Cl to 1 Si and 2 Ti": 2}, "it_rebuilds_the_face": "It moves atoms of the slab by up to about 1.6 Å."}, "known_errors": ["Against 9 binding energies of H, O and small molecules on Ru, Rh and Ir, derived from measurements, the mean absolute error was 0.33 eV (29% of the mean size) in rev-vdW-DF2, 0.49 (43%) in r²SCAN+rVV10, 0.33 (29%) in optB88-vdW and 0.29 (25%) in RPBE. In rev-vdW-DF2, all of them were too strong. RPBE's error is mostly that of NH₃ and two alkanes, which it binds too weakly or not at all. In rev-vdW-DF2, 7 differences between them of over 0.2 eV (0.61 on average) were 25% off, and 100% had the right sign. So rev-vdW-DF2 missed our pass mark (0.2 eV and 25%, with differences under 50% off and 85% right in sign). Trends between faces are barely tested. No measured case had a halogen, a precursor or a large ligand, or was on Mo or a compound.", "That check is of clean faces. Among spectators only two values were checked, water's binding among O on Ru and CO's barrier to burning among O on Rh (with 0.44 of a layer, against the measured 0.5), and the mean absolute error was 0.18 eV (20% of the mean size) in rev-vdW-DF2, 0.33 (37%) in r²SCAN+rVV10, 0.18 (21%) in optB88-vdW and 0.27 (30%) in RPBE. These are too few for a pass.", "A lower arrangement may exist. A fragment that is no step's reactant has seldom had such a start.", "Of 161 random states and tops on covered faces, a search twice as long from another seed found one lower by over 0.1 eV for 29 (18%), by 1.12 eV at most, and only a higher one for 25. It found one for 1 of the 2 that had none.", "In 14 random cases with no spin in the narrower cells, VASP's r²SCAN+rVV10 gave the saddles' heights over their two ends within 0.008 eV of this program's on average (1.0% of their mean size), and 0.04 eV at worst."], "search": "The learned potential PET-MAD relaxed 68 starts, and then 32 changes to the lowest. Some were set aside, as one of the slab's atoms left its site (8 starts); a spectator rose out of contact with the slab (2 starts); it broke up (1 start). Another learned potential relaxed the lowest again. DFT relaxed 4 of the proposed structures.", "reaction": "HCl(g) → HCl*", "its_energy_eV": {"covered": {"rev-vdW-DF2": -0.21, "r²SCAN+rVV10": -0.22, "optB88-vdW": -0.26, "RPBE": 0.08, "range": "0.34 eV, 177% of their mean size (0.05 eV without RPBE)", "signs": "differ, but only by RPBE's"}, "clean": {"rev-vdW-DF2": -0.23, "r²SCAN+rVV10": -0.23, "optB88-vdW": -0.26, "RPBE": 0.03}}, "rise_from_the_clean_face_eV": {"rev-vdW-DF2": 0.01, "r²SCAN+rVV10": 0.01, "optB88-vdW": 0.0, "RPBE": 0.05, "range": "0.05 eV, of values near zero (0.01 eV without RPBE)", "signs": "too near zero to tell"}, "in_rev-vdW-DF2": {"bonded": "it lies clear of the slab", "bonded_on_the_clean_face": "no bond to the slab", "bonds_to_the_slab_Å": "none, and the nearest contact is 3.53 Å", "own_bonds_Å": {"Cl1–H2": 1.3}, "bader_charge_e": -0.02, "bader_charges_e": {"Cl1": -0.31, "H2": 0.29}, "work_function_eV": {"the_layer_alone": 5.44, "with_it": 5.62}, "wavenumbers_cm-1": "33 44 68 266 297 2689", "to_the_nearest_spectators_Å": ["H2–Cl(l) 2.34", "Cl1–Cl(l) 3.73", "Cl1–Cl(l) 3.78"], "structure_Å": "Cl1 0.00 0.00 3.45; H2 0.64 0.99 2.89; Cl(l) 1.80 2.74 1.86; Cl(l) 1.06 -3.14 1.73; Cl(l) -0.92 -1.03 -0.07"}, "doubts": ["Some of these results are doubtful; see the notes after them."], "notes_on_the_results": {"doubts": ["HCl*, with the layer, moves an atom of the slab by about 2.01 Å, so it doesn't simply lie on the face as that was cut.", "In rev-vdW-DF2 2 of 4 starts of HCl* didn't stay as they were. The lowest of those moved an atom of the surface by 2.2 Å, 0.10 eV below the given state, which may be short-lived."]}, "run_times": ["a search for a fragment's layers with the learned potential PET-MAD (96 atoms): 2,036 s on 16 vCPUs (AMD EPYC).", "anneals by molecular dynamics, and relaxations with a learned potential, and not DFT (86 atoms): 77 s on one shared H100.", "relaxations with a learned potential, and not DFT, 2 runs (86 to 88 atoms): 2 s each on one shared H100.", "rev-vdW-DF2 relaxation of a slab in our DFT code, 9 runs (86 to 88 atoms): 74 to 185 s each on 16 vCPUs (AMD EPYC, Intel Xeon).", "rev-vdW-DF2 single point on a slab in our DFT code, with a search for lower electronic states, 6 runs (86 to 88 atoms): 26 to 439 s each on 16 vCPUs (AMD EPYC, Intel Xeon).", "a search for a fragment's poses with the learned potential PET-MAD (74 atoms): 150 s on 16 vCPUs (AMD EPYC).", "a search for a fragment's poses among spectators with the learned potential PET-MAD (88 atoms): 462 s on 16 vCPUs (Intel Xeon).", "r²SCAN+rVV10 single point on a slab in our DFT code, with a search for lower electronic states, 3 runs (86 to 88 atoms): 99 to 373 s each on 16 vCPUs (AMD EPYC, Intel Xeon).", "optB88-vdW single point on a slab in our DFT code, with a search for lower electronic states, 3 runs (86 to 88 atoms): 40 to 93 s each on 16 vCPUs (AMD EPYC, Intel Xeon).", "RPBE single point on a slab in our DFT code, with a search for lower electronic states, 3 runs (86 to 88 atoms): 42 to 70 s each on 16 vCPUs (AMD EPYC, Intel Xeon).", "rev-vdW-DF2 force constants of an adsorbate by finite differences in our DFT code (88 atoms): 151 s on 16 vCPUs (AMD EPYC)."]}